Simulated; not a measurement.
{"formula": "ZrV(PO4)2", "space_group": "C2/m", "property": "dielectric response", "method": {"name": "r²SCAN+U (U = 1 eV on V) finite displacements for the vibrations and the Born charges, by forces and Berry phases, and HSE06 perturbation theory for the electronic permittivity, at 0 K, in its magnetic order and averaged over that order's domains", "program": "dft", "known_error": "In our tests of this method on magnetic insulators in which HSE06 gave a value, most of them with a U, the electronic permittivity was typically 5% from the measured one (12 crystals, whose mean errors reached 10%), and the static one typically 7% (15, many measured at room temperature, whose mean errors reached 21%)."}, "notes": ["Perturbation theory here doesn't take r²SCAN with spin, so the electronic permittivity is HSE06's, on the same structure.", "The indices and the reflectance, at normal incidence, hold well below the gap and above the vibrations, and the polarisability is by Clausius and Mossotti's relation. A single permittivity is a mean over directions, and the single index and the reflectance follow from the mean electronic permittivity. The principal indices are listed lowest first, and the birefringence is their spread.", "Tensors have x along a and y in the plane of a and b, and a Born tensor is that of the atom at its site's listed position, with a row for each direction of the field. An element's sites are numbered in the structure's order.", "The listed frequencies are harmonic, at Γ and transverse, with each degenerate set given once. Stability away from Γ wasn't calculated.", "The remaining notes are on the crystal's structure and ground state.", "In our tests on oxides, the gap in r²SCAN with a U missed measured ones by 0.5 eV on average, and was about as often too wide as too narrow.", "r²SCAN+U can choose the wrong magnetic order, or give one to a crystal that really has none."], "caution": "Some of these results are doubtful; see the notes after them.", "values": {"static_permittivity": 9.4, "electronic_permittivity": 3.29, "ionic_permittivity": 6.11, "refractive_index": 1.81, "principal_refractive_indices": [1.761, 1.798, 1.881], "birefringence": 0.119, "reflectance_below_the_gap": 0.084, "electronic_polarisability_Å3_per_formula_unit": 14.8, "static_permittivity_tensor": [[9.29, 0, 0.55], [0, 10.7, 0], [0.55, 0, 8.23]], "electronic_permittivity_tensor": [[3.23, 0, -0.01], [0, 3.1, 0], [-0.01, 0, 3.54]], "born_charges_e": [{"site": "Zr", "mean": 5.57, "tensor": [[5.71, 0, 0.81], [0, 4.96, 0], [-1.02, 0, 6.03]]}, {"site": "V", "mean": 1.9, "tensor": [[2.42, 0, -0.21], [0, 1.71, 0], [0.14, 0, 1.57]]}, {"site": "P", "mean": 4.07, "tensor": [[4.21, 0, -0.46], [0, 4.52, 0], [0.24, 0, 3.48]]}, {"site": "O1", "mean": -2.07, "tensor": [[-3.2, 0, 1.03], [0, -1.19, 0], [1.05, 0, -1.82]]}, {"site": "O2", "mean": -1.6, "tensor": [[-1.97, 0, -0.45], [0, -1.11, 0], [-0.72, 0, -1.71]]}, {"site": "O3", "mean": -2.07, "tensor": [[-1.55, -0.98, -0.21], [-0.89, -2.78, -0.56], [-0.06, -0.21, -1.88]]}], "infrared_active_frequencies_cm-1": [145, 153, 182, 201, 211, 256, 298, 347, 361, 436, 448, 536, 550, 628, 886, 915, 988, 1176], "permittivity_that_each_adds": [0.97, 0.19, 0.02, 0.99, 0.03, 0.26, 0.93, 0.51, 0.57, 0.12, 0.34, 0.09, 0.01, 0.12, 0.44, 0.19, 0.2, 0.12], "other_optical_frequencies_cm-1": [159, 216, 246, 261, 328, 384, 436, 469, 546, 554, 656, 903, 940, 1028, 1222], "highest_polar_longitudinal_frequency_cm-1": 1250}, "structure": {"cell": {"a": 8.161, "b": 5.363, "c": 6.537, "beta": 90.92}, "sites": [["Zr", "2a", 0, 0, 0], ["V", "2c", 0, 0, 0.5], ["P", "4i", 0.3502, 0, 0.7421], ["O", "4i", 0.2441, 0, 0.9347], ["O", "4i", 0.2528, 0, 0.5479], ["O", "8j", 0.0369, 0.2635, 0.2411]], "relaxed_in": "r²SCAN+U (U = 1 eV on V)", "starting_structure": "a calculated one from the Alexandria database"}, "ground_state": {"method": "r²SCAN+U", "program": "dft", "energy_above_hull_meV_per_atom": 44, "magnetic_order": "antiferromagnetic"}, "notes_on_the_results": {"notes": ["Of the 6.11 that the ions add to the mean permittivity, 0.99 comes from the vibration at 201 cm⁻¹ (kinetic energy 47% Zr, 21% V, 19% O and 13% P), 0.97 from that at 145 cm⁻¹ (46% O, 43% Zr and 10% V) and 0.93 from that at 298 cm⁻¹ (59% O, 25% V and 15% Zr). The polar vibrations' mean frequency, weighted by what each adds and taken over inverse squares, is 239 cm⁻¹.", "The lowest optical vibration's kinetic energy is 46% O, 43% Zr and 10% V, and the highest one's 59% O and 41% P.", "Where the gap without exact exchange is narrow or closed, as it is here, HSE06's electronic permittivity can be far off.", "The structure's symmetry forbids piezoelectricity.", "For comparison, the crystal was relaxed again and calculated wholly in PBEsol, with a U of 2.4 eV on V. Its volume there is 0.5% smaller. Its gap on the k-mesh is then 1.37 eV. That gives a mean electronic permittivity of 3.85 and a static one of 10.3, with the lowest vibration at 142 cm⁻¹. That relaxation, and any run in PBEsol with phonons or Berry phases, count in this record's times, but not in its values."]}, "run_times": {"this_property": ["r²SCAN+U finite-difference Γ-point phonons with their ground state (24 atoms, 96 k-points, spin-polarised): 42 min on 16 vCPUs (Intel Xeon).", "r²SCAN+U single point with Berry-phase polarisation, 37 runs (24 atoms, 200 k-points, spin-polarised): 68 s to 2.3 min each on 16 vCPUs (Intel Xeon), summing to 66 min.", "HSE06 single point (24 atoms, 36 k-points, spin-polarised): 2.8 min on 16 vCPUs (Intel Xeon).", "HSE06 DFPT permittivity and Born charges with their ground state (24 atoms, 36 k-points, further k-points of its own for the field's response, spin-polarised): 17 min on 32 vCPUs (Intel Xeon).", "PBEsol+U single point, 2 runs (24 atoms, spin-polarised): 18 s (45 k-points) and 34 s (140 k-points) on 16 vCPUs (Intel Xeon).", "PBEsol+U relaxation (24 atoms, 45 k-points, spin-polarised, 6 steps): 13 s on 16 vCPUs (AMD EPYC).", "PBEsol+U single point with band energies, 3 runs (24 atoms, 140 k-points, spin-polarised): from 58 s (bands at 73 k-points) to 76 s (bands at 171 k-points) on 16 vCPUs (Intel Xeon), summing to 3.5 min.", "PBEsol+U DFPT Γ-point phonons, permittivity and Born charges with their ground state (24 atoms, 96 k-points, further k-points of its own for the field's response, spin-polarised): 10 min on 16 vCPUs (Intel Xeon).", "Together these used 43 vCPU-hours."]}}